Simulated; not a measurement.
{"formula": "Ti2Te3Se", "space_group": "P-3m1", "property": "relaxed structure and formation energy", "method": {"name": "r²SCAN+rVV10", "program": "dft", "known_error": "On layered crystals in our tests, it missed measured formation enthalpies by 0.08 eV per atom and volumes by 1.9% on average. Its competing phases and elements may have used any of our builds. Put on one zero, their energies agreed within 0.13 meV per atom in nine of ten, but about one magnetic run in fifty ended in another state."}, "notes": ["A learned potential took the relaxation's first steps, and DFT finished it. No distortion of lower symmetry was looked for, except any that an order of spins or orbitals brings, so the crystal may be unstable against one.", "The values with spin–orbit coupling rest on a further run, with no atom moved. All the others leave it out.", "The hull is built from a list of measured and predicted phases of these elements, in the same method. Most of those were relaxed by a learned potential and then loosely by DFT, which in a few left the potential's cell as it was.", "In our tests the cohesive energies of 22 transition metals missed by 0.4 eV per atom on average, and a compound carries its elements' errors in proportion.", "The states at the Fermi level are averaged over about 0.1 eV.", "A label such as Ti1 counts that element's sites, in the structure's order.", "The formation energy is relative to ω-Ti (lower in r²SCAN+rVV10 than its usual form), trigonal Te and trigonal Se."], "structure": {"cell": {"a": 7.41, "c": 6.611}, "sites": [["Ti", "1a", 0, 0, 0], ["Ti", "3e", 0.5, 0, 0], ["Te", "6i", 0.1668, 0.8332, 0.2638], ["Se", "2d", "1/3", "2/3", 0.7848]], "relaxed_in": "r²SCAN+rVV10", "before_relaxation": {"source": "a calculated one from the Alexandria database", "space_group": "P-3m1", "cell": {"a": 7.366, "c": 7.065}, "sites": [["Ti", "1a", 0, 0, 0], ["Ti", "3e", 0.5, 0, 0], ["Te", "6i", 0.1664, 0.8336, 0.2532], ["Se", "2d", "1/3", "2/3", 0.7946]]}}, "values": {"formation_energy_eV_per_atom": -0.941, "energy_above_hull_meV_per_atom": 12, "cohesive_energy_eV_per_atom": 4.28, "band_gap_eV": 0.0, "states_at_fermi_level_per_eV_per_atom": 0.37, "unenhanced_sommerfeld_coefficient_mJ_per_K2_per_mol_of_atoms": 0.88, "density_g_per_cm3": 5.89, "volume_Å3_per_atom": 26.2, "magnetic_order": "none", "formation_energy_with_spin_orbit_eV_per_atom": -0.939, "band_gap_with_spin_orbit_eV": 0.0, "states_at_fermi_level_with_spin_orbit_per_eV_per_atom": 0.39, "dimensions_of_bonding": 2, "is_polar": false, "nearest_neighbours_Å": {"Ti–Se": 2.57, "Ti–Te": 2.76}, "neighbours": {"Ti1": "6 Te at 2.76 Å [TiTe₆ octahedron, angles 84 to 96°]", "Ti2": "2 Se at 2.57 Å and 4 Te at 2.76 Å [TiSe₂Te₄ octahedron, angles 84 to 96°]", "Te": "3 Ti at 2.76 Å", "Se": "3 Ti at 2.57 Å"}, "shortest_distances_of_other_pairs_Å": {"Ti–Ti": 3.7}, "lowest_mixture_of_other_formulas": [{"formula": "TiTe2", "space_group": "P-3m1", "share_of_atoms": 0.5, "formation_energy_eV_per_atom": -0.83, "structure_is_from": "the Materials Project"}, {"formula": "TiTeSe", "space_group": "P3m1", "share_of_atoms": 0.5, "formation_energy_eV_per_atom": -1.076, "structure_is_from": "the Materials Project"}], "energy_above_that_mixture_meV_per_atom": 12}, "notes_on_the_results": {"notes": ["Through its 6 Te, Ti1 shares edges with 6 Ti. Through its 4 Te and 2 Se, Ti2 shares edges with 6 Ti.", "The strongest bonds, judged by their lengths, form layers, and the shortest contact between those is Te–Te at 3.79 Å.", "Another structure of this formula, one from OQMD in space group Pm, lies 6 meV per atom below the crystal. That structure has a formation energy of −0.948 eV per atom and 26.2 Å³ per atom, and is listed with 6 atoms in its primitive cell. On its own mesh of k-points, that structure's gap is zero in r²SCAN+rVV10.", "No lower state came from starting with parallel spins. The first, coarse run had moments, which died in the relaxation."]}, "run_times": {"relaxation_and_ground_state": ["The learned potential PET-MAD, first guess at the structure, which DFT may not use (12 atoms): 11 s on 4 vCPUs (AMD EPYC).", "r²SCAN+rVV10 single point, 2 runs (12 atoms): 17 s (150 k-points, light settings) and 22 s (36 k-points, spin-polarised) on 4 vCPUs (Intel Xeon).", "r²SCAN+rVV10 single point, 2 runs (12 atoms, 150 k-points, spin-polarised, light settings): 10 to 11 s each on 16 vCPUs (Intel Xeon).", "r²SCAN+rVV10 relaxation, 3 runs (12 atoms): from 29 s (384 k-points, 6 steps) to 41 s (150 k-points, spin-polarised, 8 steps) on 16 vCPUs (Intel Xeon), summing to 1.8 min.", "r²SCAN+rVV10 single point with band energies (12 atoms, 162 k-points, bands at 102 k-points): 27 s on 16 vCPUs (Intel Xeon).", "r²SCAN+rVV10 single point with density of states (12 atoms, 80 k-points, 640-point k-mesh for the density of states): 10 s on 16 vCPUs (Intel Xeon).", "r²SCAN+rVV10+SOC single point with density of states (12 atoms, 80 k-points, 640-point k-mesh for the density of states): 43 s on 16 vCPUs (Intel Xeon).", "Together these used 59 vCPU-minutes."]}}